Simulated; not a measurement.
{"formula": "Pt2Sn3", "space_group": "P6_3/mmc", "property": "core-level shift in X-ray photoemission", "of": {"line": "Sn 3d", "reference": "white tin, in space group 141"}, "method": {"name": "r²SCAN without spin–orbit coupling, with a core electron lifted to the Fermi level on one atom in a supercell of 90 atoms, and the valence electrons relaxed (ΔSCF). Our own script subtracts the reference crystal's result", "program": "VASP 6.6.1", "known_error": "In our tests on 43 lines of metals it missed the measured shifts by 0.3 eV on average, and Pd's and Pt's in intermetallics were about 0.6 too high."}, "notes": ["The sites of Sn are numbered as the structure lists them, and a value without a site is the mean over its atoms.", "A positive shift is a higher binding energy than the reference's. The initial-state part is from the level's depth in the ground state, and the screening part is positive where the hole is screened less well than in the reference. Satellites, vibrations and surfaces are left out.", "The level's depth is from the crystal's own cell, and the screening part from two runs of the supercell with the same settings, with the hole and without. There the hole's atom is a species of its own, and the others may have softer PAW files.", "The reference was calculated at its measured structure."], "structure": {"cell": {"a": 4.37, "c": 13.058}, "sites": [["Pt", "4f", "1/3", "2/3", 0.1429], ["Sn", "2b", 0, 0, 0.25], ["Sn", "4f", "1/3", "2/3", 0.5711]], "relaxed_in": "r²SCAN", "starting_structure": "a measured one from the Crystallography Open Database"}, "values": {"binding_energy_from_the_fermi_level_eV": 485.27, "binding_energy_shift_eV": 0.37, "initial_state_part_eV": 0.18, "screening_part_eV": 0.19, "binding_energy_from_the_fermi_level_by_site_eV": {"Sn1": 485.3, "Sn2": 485.26}, "binding_energy_shift_by_site_eV": {"Sn1": 0.4, "Sn2": 0.36}, "initial_state_part_by_site_eV": {"Sn1": 0.22, "Sn2": 0.16}, "screening_part_by_site_eV": {"Sn1": 0.18, "Sn2": 0.19}, "counted_from": "the Fermi level", "reference_counted_from": "the Fermi level"}, "ground_state": {"method": "r²SCAN", "program": "our DFT code", "energy_above_hull_meV_per_atom": 0, "magnetic_order": "none"}, "run_times": {"this_property": ["VASP, r²SCAN ground state with its core levels, 2 runs: 51 s (2 atoms, 4,320 k-points) and 2.2 min (10 atoms, 484 k-points) on 16 vCPUs.", "VASP, r²SCAN ΔSCF core-level binding energy from a ground state and a core-hole run, 3 runs (3×3×3 k-mesh): from 2.8 min (32 atoms) to 23 min (90 atoms) on 16 vCPUs (AMD EPYC), summing to 40 min.", "Together these used 11 vCPU-hours.", "Its runs, timed or not, include those on its reference."]}}